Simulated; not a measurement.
{"material": "HfO2 with Y on 18.8% of the cation sites and compensating vacancies on 4.69% of the O sites, stress-free", "series": ["Fluorite oxides with 6 Y on cation sites and 3 anion vacancies, in a cell of 32 formula units, stress-free: the host changes", "HfO2 with 6 X on cation sites and 3 anion vacancies, in a cell of 32 formula units, stress-free: the element X changes", "HfO2 with 2n Y on cation sites and n anion vacancies, in a cell of 32 formula units, stress-free: the number n changes"], "method": "Plane-wave PAW DFT in our DFT code, with static nuclei, in a neutral periodic cell of 32 formula units, Hf26Y6O61. Structures were searched with the learned potential PET-MAD, which also proposed the steps, and relaxed on r²SCAN+rVV10's forces at the k-point (¼, ¼, ¼). Values in r²SCAN, PBEsol and LDA are each relaxed again in that functional, on its own lattice, and HSE06's are single points on the r²SCAN+rVV10 structures. Energies, gaps and charges are taken on four k-points that include Γ, after a search for lower electronic states, which also tries spin in the main method, and in the others if the gap is narrow. A gap is between the last filled and the first empty level there, a defect's included. The smooth cutoff is centred at 570 eV, or 510 eV in HSE06. The cell's edges are free and its angles held. The polar phase's long axis is a, its polar and spacer layers alternate along b, and its polar axis is c. Space groups are those of the pure oxides. The starting state was tested for a plateau by relaxing its atoms further, towards 0.001 eV/Å, and then its cell if they moved, and any fall of over 0.5 meV per formula unit was kept. The reversed states and any minimum on a route weren't tested so. The cations are in one fixed quasi-random arrangement. Coordinations are Hoppe's effective ones, with their weighted bond lengths. The dopants' and vacancies' sites aren't searched again in the reversed state, so it can differ in energy.", "known_errors": ["The checks against measurements give mean differences, for r²SCAN+rVV10 unless another method is named. Our marks were set beforehand. A value's is in brackets, and changes between compositions or stresses have to be within 50% of their size, with 80% going the right way.", "The polarisation by the tetragonal route, against spontaneous ones inferred from Y-doped HfO2 films: 12% off on 3 values (mark 20%). This met our marks.", "That polarisation, against √3 times the remanent one of (111) HfO2 films with Ce, Y or Zr: 2.1 times as large on 5 values (mark 20%); the changes are 46% off; 2 of 2 go the right way. This missed our marks. A remanent value counts only the part of a film that is polar and switches.", "The steepest slope of a uniform reversal's energy against its polarisation, on the route where it's least, against the coercive fields along c of (111) HfO2 films with Ce, Y or Zr: 7.7 times as large on 5 values (mark 50%). This missed our marks. Films switch by nuclei and moving walls.", "Barriers have no measured values. Other dopants weren't checked, nor the effects of vacancies or strain.", "VASP's r²SCAN+rVV10 differs by 4% on 22 barriers (of 74 meV per formula unit on average).", "In undoped crystals, on 24 barriers (of 106 meV per formula unit on average), the differences from the RPA are 5% for r²SCAN+rVV10, 7% for r²SCAN, 5% for PBEsol, 9% for LDA and 12% for HSE06.", "The free path is searched twice, the second time harder, and the lower sound one is kept. ", "Our DFT code warns that the Berry phases' mesh is coarse, but 2×2×4 k-points changed 15 polarisations by 0.3% at most.", "Another quasi-random arrangement of the dopants changed 48 uniform barriers by 11% on average, and 37 meV per formula unit at most."], "doubts": ["Some of these results are doubtful; see the notes after them."], "starting_state": {"r²SCAN+rVV10": {"a_b_c_A": [5.206, 5.096, 5.12], "volume_per_cation_site_A3": 33.96, "by_element": {"Y": {"coordination": 7.0, "bond_A": 2.299, "bader_charge_e": 2.25}, "Hf": {"coordination": 6.5, "bond_A": 2.127, "bader_charge_e": 2.72}, "O": {"coordination": 3.4, "bond_A": 2.149, "bader_charge_e": -1.38}}, "mean_anion_shifts_from_fluorite_A": {"tetragonal_along_a": 0.236, "polar_along_c": 0.167, "antipolar_along_c": 0.168}}, "gap_eV": {"r²SCAN+rVV10": 4.39, "HSE06": 5.55}}, "uniform_reversal": {"by the tetragonal structure": {"motion": "The threefold oxygens go back through their fluorite sites, and the same layers end polar.", "no_band_to_a_reversed_state": "In r²SCAN+rVV10 the reversed state relaxed to a structure nearer to the cubic phase. It ended 0.36 Å rms from the pure cubic phase, with 6 atoms over 0.7 Å from its sites, and 22% of the way to the polar phase."}, "with the layers changing roles": {"motion": "The spacer layers turn polar as the polar ones turn into spacers. Halfway is the Pbcn structure, or the tetragonal one where the antipolar shift vanishes.", "no_band_to_a_reversed_state": "In r²SCAN+rVV10 the reversed state relaxed to a structure nearer to the tetragonal phase. It ended 0.33 Å rms from the pure tetragonal phase, with 4 atoms over 0.7 Å from its sites, and 32% of the way to the polar phase."}, "across the cation planes": {"motion": "The threefold oxygens go on through a plane of cations, by the Pbcm structure. That moves charge the opposite way to the other two routes.", "no_band_to_a_reversed_state": "In r²SCAN+rVV10 the reversed state relaxed to a structure nearer to the cubic phase. It ended 0.41 Å rms from the pure cubic phase, with 9 atoms over 0.7 Å from its sites, and 22% of the way to the antipolar phase."}}, "notes_on_the_results": {"doubts": ["The cell that is listed as the polar phase is strongly distorted, and lies 40% of the way to the tetragonal phase. The other energies count from it.", "In LDA, the polar phase relaxed to a structure nearer to the tetragonal phase. It ended 0.29 Å rms from the pure tetragonal phase, with 0 atoms over 0.7 Å from its sites, and 25% of the way to the polar phase."]}, "run_times": ["tighter r²SCAN+rVV10 relaxations of the phases in our DFT code, 12 runs (93 atoms): 57 to 312 s each on 8 vCPUs (AMD EPYC, Intel Xeon).", "one route's r²SCAN+rVV10 relaxations and elastic bands in our DFT code, with starts and steps from PET-MAD, 3 runs (93 atoms): 557 to 1,152 s each on 8 vCPUs (AMD EPYC).", "r²SCAN+rVV10 single points in our DFT code, with a search for lower electronic states and Bader charges (93 atoms): 633 s on 16 vCPUs (AMD EPYC).", "the phases, bands and saddle relaxed again in r²SCAN, in our DFT code, with steps from PET-MAD (93 atoms): 291 s on 8 vCPUs (AMD EPYC).", "tighter r²SCAN relaxations of the phases in our DFT code (93 atoms): 389 s on 8 vCPUs (Intel Xeon).", "r²SCAN single points in our DFT code, with a search for lower electronic states (93 atoms): 261 s on 16 vCPUs (AMD EPYC).", "the phases, bands and saddle relaxed again in PBEsol, in our DFT code, with steps from PET-MAD (93 atoms): 225 s on 8 vCPUs (AMD EPYC).", "tighter PBEsol relaxations of the phases in our DFT code (93 atoms): 159 s on 8 vCPUs (AMD EPYC).", "PBEsol single points in our DFT code, with a search for lower electronic states (93 atoms): 58 s on 16 vCPUs (AMD EPYC).", "the phases, bands and saddle relaxed again in LDA, in our DFT code, with steps from PET-MAD (93 atoms): 337 s on 8 vCPUs (AMD EPYC).", "tighter LDA relaxations of the phases in our DFT code (93 atoms): 264 s on 8 vCPUs (Intel Xeon).", "LDA single points in our DFT code, with a search for lower electronic states (93 atoms): 37 s on 16 vCPUs (AMD EPYC).", "HSE06 single points in our DFT code, with a search for lower electronic states (93 atoms): 52 s on one H200.", "r²SCAN+rVV10 single points in our DFT code, with a search for lower electronic states, 2 runs (93 atoms): 124 to 154 s each on 16 vCPUs (AMD EPYC)."]}